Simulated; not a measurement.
{"what": "the O 1s and Si 2p XPS lines at a defect", "defect": "interstitial H", "place": "2.0 Å into the amorphous SiO₂ from interface 2, Si(111) under SiO₂", "stack": "SiO₂ on Si(111)", "series": ["XPS lines: interstitial H in a stack of SiO₂ on Si(111), by its depth at interface 2, Si(111) under SiO₂"], "model": "The clean cell has 273 atoms and is 11.5 × 13.3 Å in the plane. It repeats 18 Å of Si and 12 Å of amorphous SiO₂, with no vacuum. In the plane the Si has r²SCAN's lattice constant (a = 5.444 Å). The film is one small, fully bonded network of about 2.3 g/cm³, which stands in for the glass. The channel's atoms with one, two and three bonds to O number 10, 1 and 0 at interface 1, and 10, 0 and 0 at interface 2. The cell is one of 48 networks that were annealed by switching bonds under a model of springs, with six H atoms on chosen sorts of site. The learned potential PET-MAD relaxed the lowest, and r²SCAN chose among eight for a low energy, a clean gap, a small field in the channel and a usual density. The cell was aged until 47 anneals and pushes with PET-MAD proposed nothing that r²SCAN put 0.01 eV lower. r²SCAN then relaxed its atoms and its period. A real interface has many local structures, and this is only one.", "method": "XPS binding energies by ΔSCF in VASP 6.6.1, with plane waves to 420 eV and PAW potentials, in the screened hybrid HSE06, the meta-GGA r²SCAN and the GGA PBEsol, each self-consistent. A binding energy is the total energy with one core electron taken from one atom, less the ground state's, with the atoms held. The valence electrons relax about the hole. The hole is spherical and has no spin, and the other core electrons are frozen, so there are no multiplets, spin–orbit splittings, satellites or widths. The structures were relaxed beforehand in our DFT code's HSE06. The runs have the one k-point (¼, ¼, ¼). The electron leaves the cell, and the hole's periodic images are removed by this study's own solution of Komsa and Pasquarello's model, with the layers' calculated optical permittivities. That leaves a lone hole at its nearest interface, with the thick layer on each side going on for ever, and with any layer of under 8.5 Å between them as it is. No layer has free carriers. The defect has the lowest form that a search found near its site, from starts that were built by rule or proposed by learned potentials. It's named as it was built, and its bonds show what it became. Only a few of the added and near atoms have a hole. Most near ones were picked for a bond to an added atom or for the largest change of their potential in our DFT code, so they aren't typical. Each charge has the spin that a search for lower electronic states found in our DFT code, and keeps it with the hole. Of the charges that stayed at the defect, those given are up to three that HSE06 has lowest as the Fermi level crosses the gap of Si, with the one at its top, and the neutral one of a bare O vacancy. None under −4 was tried, and those over +4 only for some impurities and added protons. The defect's own images are removed by that model too, with static permittivities, and its cell is lined up with the clean stack at the far atoms. The PAW files are H, O and Si_GW. VASP's warning from BRMIX comes once, as a charged cell's run starts from neutral atoms' densities, and is harmless there. Where mixing didn't settle, a run went on by direct minimisation, and any error from FEXCP is that first try's.", "known_errors": "Against measurements, this study's HSE06 values (r²SCAN's at metals) were off on average by 0.32 eV (28.4%) in 55 shifts of atoms at interfaces or defects (with the right sign in 50 of the 51 of 0.3 eV or more), 0.33 eV (12.1%) in 16 shifts between layers (with the right sign in 16 of the 16 of 0.3 eV or more) and 0.42 eV (42% of a typical shift of 1 eV) in 38 lines counted from another element's or from a metal's Fermi level. Our marks are 25% with nine right signs in ten for each of the first two groups, and 0.5 eV for the third. By those, the first misses. Without GeO₂'s values, whose miss led us to change Ge's PAW file, the first group was 0.29 eV (26.6%) off, and the first misses. 49 more measured values have no calculated one. A measured peak's assignment to a bonding is itself often inferred, and some were measured on another shell, as Ga's and Ge's 3d. Of the shifts in the first two groups, O's 12 were 0.50 eV (32.1%) off; Si's 36 were 0.20 eV (10.8%) off. As a test of the frozen core, HSE06's shifts between gas molecules were set against all-electron ΔSCF in PySCF: O 1s was, on average over 15 shifts, 0.02 eV (1%) off; Si 2p was, on average over 5 shifts, 0.26 eV (12%) too large. In r²SCAN, a cell of twice the area moved six shifts in three clean stacks by up to 0.04 eV (4% of a shift of 1 eV), and a 4 × 4 mesh of k-points by up to 0.01. A shift between two layers includes this model's interface dipole. Its error can only be judged from the band offsets, which have the functional's own error too. In our DFT code's HSE06 its barrier for holes from Si into amorphous SiO₂, as a mean over its interfaces, is 0.90 eV (20%) under the median of 4 laboratories' measurements. Over this study's defects the size checks average 0.02, 0.03 and 0.07 eV at charges 0, ±1 and ±2 (about 9, 3 and 6% of the initial-state changes), though far-reaching forms have none. At ±3 and ±4, where few have one, the correction for the defect's images averages 0.4 eV (25%). No higher charge has one, so those are the least sure. ", "notes": ["With the defect in charge 0, the stack's own bond Si9–H148 has broken.", "With the defect in charge −1, the stack's own bond Si9–H148 has broken.", "An unpaired electron splits the lines of the atoms that it lies on, and the values are of the mean."], "conventions": "A shift is positive where the binding energy is higher, and counts from a layer's mean line in the clean stack: O 1s from that of the amorphous SiO₂ and Si 2p from that of the Si. A mean line is that of the layer's regular inner atoms, with their mean initial state and the mean screening of up to three of them. A shift's initial-state part is that of the core's Kohn–Sham level in the ground state, and its final-state part is the rest, which comes from how the hole is screened. Each binding energy is calculated as a difference from the same line in a gas, and put on an absolute scale by the measured O 1s at 539.9 eV in H₂O (as given in Huang, J. Chem. Theory Comput., 20, 7990, 2024) and Si 2p at 107.3 eV in SiH₄ (as given in Ozaki, arXiv:1607.05544, 2016). A shift uses no measured value. The valence edge of Si is its bulk's, at the layer's middle in the clean stack, in each functional's own bands, and a crystal's includes spin–orbit coupling. Its distance from this cell's last filled level is our DFT code's, with r²SCAN's for PBEsol. A measurement from the Fermi level is higher by that level's height over the edge. An IAO charge is an atom's charge in our DFT code's intrinsic atomic orbitals, in HSE06, without the hole. Atoms keep their numbers in the clean stack. A depth counts from the plane that divides two layers, which an interface's own atoms can lie on either side of. Both interfaces are Si(111) under SiO₂. Added atoms follow the last. A change is an atom's binding energy with the defect, less its own in the clean stack. Places in Å count from the defect's centre, with z across the layers. A size check is what a cell of twice the area, relaxed again, would add to a line's initial-state part, going by the potential at that atom in our DFT code's HSE06. The values don't include it.", "mean_lines_of_the_clean_stack": [{"line": "Si 2p", "layer": "Si", "inner_atoms": 96, "of_which_a_hole_counts_in_the_mean": 1, "shift_eV": "the zero", "Si 2p binding energy from the valence edge of Si, eV": {"HSE06": 99.15, "r²SCAN": 99.3, "PBEsol": 99.62}, "standard_deviation_of_their_initial_state_shifts_in_PBEsol_eV": 0.06, "slope_of_the_layer's_initial_state_shifts_along_z_in_PBEsol_eV_per_nm": 0.0, "part of the line that is screening by the other layers, in the continuum model, eV": 0.03}, {"line": "Si 2p", "layer": "amorphous SiO₂", "inner_atoms": 20, "of_which_a_hole_counts_in_the_mean": 3, "shift_eV": {"HSE06": 3.85, "r²SCAN": 3.96, "PBEsol": 3.58}, "Si 2p binding energy from the valence edge of Si, eV": {"HSE06": 103.0, "r²SCAN": 103.26, "PBEsol": 103.21}, "standard_deviation_of_their_initial_state_shifts_in_PBEsol_eV": 0.15, "slope_of_the_layer's_initial_state_shifts_along_z_in_PBEsol_eV_per_nm": 0.16, "part of the line that is screening by the other layers, in the continuum model, eV": -0.21}, {"line": "O 1s", "layer": "amorphous SiO₂", "inner_atoms": 45, "of_which_a_hole_counts_in_the_mean": 3, "shift_eV": "the zero", "O 1s binding energy from the valence edge of Si, eV": {"HSE06": 532.16, "r²SCAN": 532.48, "PBEsol": 532.66}, "standard_deviation_of_their_initial_state_shifts_in_PBEsol_eV": 0.13, "slope_of_the_layer's_initial_state_shifts_along_z_in_PBEsol_eV_per_nm": 0.16, "part of the line that is screening by the other layers, in the continuum model, eV": -0.2}], "the_same_atoms_in_the_clean_stack": [{"atom": "O202", "place": "0.8 Å into the amorphous SiO₂ from interface 2", "bonds_angstrom": {"Si170": 1.626, "Si1": 1.657}, "bond_angles_degrees": [136], "iao_charge": -0.9, "O 1s shift, eV": {"HSE06": -1.12, "r²SCAN": -1.12, "PBEsol": -1.12}, "parts_of_PBEsol's_shift_eV": {"initial_state": 0.04, "final_state": -1.16}}, {"atom": "Si170", "place": "1.7 Å into the amorphous SiO₂ from interface 2", "bonds_angstrom": {"O196": 1.605, "O272": 1.612, "O202": 1.626, "O218": 1.631}, "iao_charge": 1.82, "Si 2p shift, eV": {"HSE06": 3.32, "r²SCAN": 3.43, "PBEsol": 3.06}, "parts_of_PBEsol's_shift_eV": {"initial_state": 1.2, "final_state": 1.86}}], "with_the_defect": [{"charge": "+1", "net_spin_moment_mu_B": 0, "Fermi levels at which our DFT code's HSE06 has it lowest of the charges that stayed at the defect, in eV over the valence edge of Si where that layer comes nearest, in a gap of 1.13 eV": [0.0, 0.86], "place": "1.4 Å into the amorphous SiO₂ from interface 2", "new_bonds_angstrom": {"O202–H274": 0.99}, "atoms_with_a_hole": [{"atom": "O202", "which": "bonded to the added H", "place": "0.9 Å into the amorphous SiO₂ from interface 2", "bonds_angstrom": {"H274": 0.988, "Si170": 1.746, "Si1": 1.86}, "bond_angles_degrees": [109, 118, 130], "iao_charge": -0.74, "O 1s shift, eV": {"HSE06": 2.19, "r²SCAN": 2.09, "PBEsol": 1.88}, "parts_of_PBEsol's_shift_eV": {"initial_state": 2.88, "final_state": -1.0}, "change_eV": {"HSE06": 3.3, "r²SCAN": 3.22, "PBEsol": 3.0}, "parts_of_PBEsol's_change_eV": {"initial_state": 2.84, "final_state": 0.16}, "size_check_eV": -0.02}, {"atom": "Si170", "which": "2.3 Å from the defect's centre", "place": "1.8 Å into the amorphous SiO₂ from interface 2", "bonds_angstrom": {"O196": 1.589, "O272": 1.59, "O218": 1.595, "O202": 1.746}, "iao_charge": 1.84, "Si 2p shift, eV": {"HSE06": 4.77, "r²SCAN": 4.83, "PBEsol": 4.35}, "parts_of_PBEsol's_shift_eV": {"initial_state": 2.51, "final_state": 1.84}, "change_eV": {"HSE06": 1.45, "r²SCAN": 1.4, "PBEsol": 1.29}, "parts_of_PBEsol's_change_eV": {"initial_state": 1.31, "final_state": -0.02}, "size_check_eV": -0.04}], "near_atoms_angstrom": {"H274": [0.0, 0.0, 0.0], "O202": [-0.87, 0.07, 0.46], "O236": [1.25, 0.5, -1.24], "Si170": [-1.9, 1.15, -0.45], "Si1": [-0.96, -0.44, 2.24], "O196": [-0.95, 1.74, -1.57], "Si165": [0.55, 1.66, -2.18], "O198": [2.78, -0.8, 0.39], "Si164": [2.73, -0.21, -1.1], "H149": [0.76, 2.78, 0.7], "O272": [-3.0, 0.17, -1.05], "O218": [-2.51, 2.27, 0.52], "Si22": [0.95, -1.66, 2.88], "Si8": [2.87, -0.6, 2.03], "O226": [0.54, -3.54, 0.44], "Si5": [0.93, 2.79, 2.18], "Si18": [-0.94, 1.71, 3.11]}, "PBEsol's initial-state changes of the near atoms' lines, with no hole, eV": {"O202 1s": 2.84, "O236 1s": 1.26, "Si170 2p": 1.31, "Si1 2p": 0.98, "O196 1s": 1.09, "Si165 2p": 0.91, "O198 1s": 0.58, "Si164 2p": 0.73, "O272 1s": 1.0, "O218 1s": 0.89, "Si22 2p": 0.52, "Si8 2p": 0.43, "O226 1s": 0.4, "Si5 2p": 0.42, "Si18 2p": 0.54}}, {"charge": "0", "net_spin_moment_mu_B": 1, "hirshfeld_spins_in_dft's_HSE06": {"Si9": 0.57}, "Fermi levels at which our DFT code's HSE06 has it lowest of the charges that stayed at the defect, in eV over the valence edge of Si where that layer comes nearest, in a gap of 1.13 eV": [0.86, 1.01], "place": "2.0 Å into the amorphous SiO₂ from interface 2", "new_bonds_angstrom": {"H148–H274": 0.74}, "broken_bonds_angstrom": {"Si9–H148": 3.08}, "atoms_with_a_hole": [{"atom": "O202", "which": "3.3 Å from the defect's centre", "place": "0.8 Å into the amorphous SiO₂ from interface 2", "bonds_angstrom": {"Si170": 1.627, "Si1": 1.657}, "bond_angles_degrees": [137], "iao_charge": -0.9, "O 1s shift, eV": {"HSE06": -1.1, "r²SCAN": -1.11, "PBEsol": -1.11}, "parts_of_PBEsol's_shift_eV": {"initial_state": 0.06, "final_state": -1.17}, "change_eV": {"HSE06": 0.01, "r²SCAN": 0.01, "PBEsol": 0.01}, "parts_of_PBEsol's_change_eV": {"initial_state": 0.03, "final_state": -0.02}, "size_check_eV": 0.0}, {"atom": "Si170", "which": "3.7 Å from the defect's centre", "place": "1.7 Å into the amorphous SiO₂ from interface 2", "bonds_angstrom": {"O196": 1.604, "O272": 1.611, "O202": 1.627, "O218": 1.631}, "iao_charge": 1.82, "Si 2p shift, eV": {"HSE06": 3.33, "r²SCAN": 3.43, "PBEsol": 3.06}, "parts_of_PBEsol's_shift_eV": {"initial_state": 1.21, "final_state": 1.85}, "change_eV": {"HSE06": 0.01, "r²SCAN": 0.01, "PBEsol": 0.0}, "parts_of_PBEsol's_change_eV": {"initial_state": 0.01, "final_state": -0.01}, "size_check_eV": 0.0}], "near_atoms_angstrom": {"H274": [0.0, 0.0, 0.0], "H148": [-0.66, -0.34, 0.04], "O197": [2.06, -0.94, -1.24], "O272": [-0.16, 2.75, -0.48], "O242": [-1.74, -0.84, -2.39], "O254": [-2.3, 1.59, -1.46], "Si168": [-1.75, 2.62, -0.37], "O227": [-2.18, 2.05, 1.08], "Si9": [-0.12, -1.37, 2.89], "O202": [1.78, 2.53, 1.22], "Si160": [1.83, -0.72, -2.83], "O200": [1.59, 0.86, -3.06], "Si150": [-2.16, 0.69, -2.78], "Si19": [-0.13, 0.89, 3.48], "Si185": [3.3, -1.56, -0.4], "O226": [3.35, -1.04, 1.12], "Si170": [0.97, 3.6, 0.3]}, "PBEsol's initial-state changes of the near atoms' lines, with no hole, eV": {"O197 1s": 0.0, "O272 1s": 0.01, "O242 1s": -0.01, "O254 1s": 0.0, "Si168 2p": 0.01, "O227 1s": 0.01, "Si9 2p": 0.13, "O202 1s": 0.03, "Si160 2p": 0.01, "O200 1s": 0.01, "Si150 2p": 0.01, "Si19 2p": 0.04, "Si185 2p": 0.01, "O226 1s": 0.01, "Si170 2p": 0.01}}, {"charge": "−1", "net_spin_moment_mu_B": 0, "Fermi levels at which our DFT code's HSE06 has it lowest of the charges that stayed at the defect, in eV over the valence edge of Si where that layer comes nearest, in a gap of 1.13 eV": [1.01, 1.13], "place": "2.4 Å into the amorphous SiO₂ from interface 2", "new_bonds_angstrom": {"H148–H274": 0.75}, "broken_bonds_angstrom": {"Si9–H148": 2.74}, "atoms_with_a_hole": [{"atom": "O202", "which": "3.2 Å from the defect's centre", "place": "0.8 Å into the amorphous SiO₂ from interface 2", "bonds_angstrom": {"Si170": 1.623, "Si1": 1.666}, "bond_angles_degrees": [137], "iao_charge": -0.9, "O 1s shift, eV": {"HSE06": -1.47, "r²SCAN": -1.46, "PBEsol": -1.42}, "parts_of_PBEsol's_shift_eV": {"initial_state": -0.26, "final_state": -1.16}, "change_eV": {"HSE06": -0.35, "r²SCAN": -0.33, "PBEsol": -0.3}, "parts_of_PBEsol's_change_eV": {"initial_state": -0.3, "final_state": 0.0}, "size_check_eV": -0.02}, {"atom": "Si170", "which": "3.4 Å from the defect's centre", "place": "1.7 Å into the amorphous SiO₂ from interface 2", "bonds_angstrom": {"O196": 1.609, "O272": 1.612, "O202": 1.623, "O218": 1.628}, "iao_charge": 1.82, "Si 2p shift, eV": {"HSE06": 3.0, "r²SCAN": 3.13, "PBEsol": 2.79}, "parts_of_PBEsol's_shift_eV": {"initial_state": 0.93, "final_state": 1.86}, "change_eV": {"HSE06": -0.31, "r²SCAN": -0.3, "PBEsol": -0.27}, "parts_of_PBEsol's_change_eV": {"initial_state": -0.27, "final_state": 0.0}, "size_check_eV": -0.02}], "near_atoms_angstrom": {"H274": [0.0, 0.0, 0.0], "H148": [-0.29, -0.57, 0.39], "O272": [-0.2, 2.39, -0.1], "O197": [2.04, -1.39, -0.84], "O254": [-2.33, 1.19, -1.06], "Si168": [-1.79, 2.21, 0.05], "O242": [-1.78, -1.26, -1.97], "O200": [1.56, 0.42, -2.65], "O227": [-2.2, 1.63, 1.49], "O202": [1.71, 2.12, 1.64], "Si160": [1.8, -1.16, -2.41], "Si150": [-2.2, 0.26, -2.36], "Si9": [-0.16, -1.82, 2.82], "Si170": [0.92, 3.2, 0.72], "O210": [-1.0, 0.77, -3.32], "O270": [0.54, -1.93, -3.04], "Si172": [0.52, 1.22, -3.59]}, "PBEsol's initial-state changes of the near atoms' lines, with no hole, eV": {"O272 1s": -0.29, "O197 1s": -0.29, "O254 1s": -0.22, "Si168 2p": -0.25, "O242 1s": -0.22, "O200 1s": -0.18, "O227 1s": -0.3, "O202 1s": -0.3, "Si160 2p": -0.21, "Si150 2p": -0.2, "Si9 2p": -1.06, "Si170 2p": -0.27, "O210 1s": -0.21, "O270 1s": -0.22, "Si172 2p": -0.17}}], "agreement_of_the_functionals_on_the_changes": {"margin": 0.1, "all methods": {"on_each_atom's_sign": {"agree": 4, "disagree": 0, "too_close_to_tell": 2}, "on_each_pair's_order": {"agree": 13, "disagree": 0, "too_close_to_tell": 2}}, "r²SCAN against HSE06": {"on_each_atom's_sign": {"agree": 4, "disagree": 0, "too_close_to_tell": 2}, "on_each_pair's_order": {"agree": 13, "disagree": 0, "too_close_to_tell": 2}, "mean_difference": -0.0167, "mean_absolute_difference_as_percent_of_the_mean_size": 2.9, "mean_absolute_difference_in_changes_between_atoms_as_percent_of_their_mean_size": 2.9}, "PBEsol against HSE06": {"on_each_atom's_sign": {"agree": 4, "disagree": 0, "too_close_to_tell": 2}, "on_each_pair's_order": {"agree": 13, "disagree": 0, "too_close_to_tell": 2}, "mean_difference": -0.0633, "mean_absolute_difference_as_percent_of_the_mean_size": 10.3, "mean_absolute_difference_in_changes_between_atoms_as_percent_of_their_mean_size": 10.0}}, "median minutes for one hole on 32 CPUs, with each functional starting from the last one's orbitals": {"PBEsol": 4.7, "r²SCAN": 5.6, "HSE06": 21.0}, "run_times": ["single points of the ground state in VASP, in PBEsol, then r²SCAN, then HSE06, 4 runs (273 to 274 atoms): 2,430 to 6,475 s each on 32 vCPUs (AMD EPYC).", "single points with a core hole in VASP, in PBEsol, then r²SCAN, then HSE06, 15 runs (273 to 274 atoms): 1,569 to 5,610 s each on 32 vCPUs (AMD EPYC, Intel Xeon)."]}